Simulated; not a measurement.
{"formula": "KTiI3", "space_group": "P1", "property": "refractive index and optical absorption", "method": {"name": "r²SCAN+U+rVV10 by independent particles, moved to HSE06's gap, without excitons, local fields, phonons or spin–orbit coupling", "program": "dft", "known_error": "We have no test on magnets, and in our tests on 54 other crystals with direct gaps over 1.2 eV, it missed the refractive index measured below the gap by 3% on average."}, "notes": ["In a magnet one shift for all transitions is crude, and those within an ion's own shell, which colour many such crystals, are missing. If p, d or f levels of I form a band edge, spin–orbit coupling mixes them, which can brighten a weak or forbidden transition, though not one that parity forbids, and can shrink the spread between polarisations.", "HSE06 can hold up moments and open a false gap in a compound that is really a metal, as many with one d electron or a mixed valence are.", "The onsets share the error of HSE06's gap. In our tests on 44 magnetic insulators of 3d metals, HSE06 missed the measured gap, mostly an edge of absorption, by 0.7 eV on average, and was usually too wide.", "Coordinates of k are in the reciprocal axes of the conventional cell.", "The remaining notes are on the crystal's structure and ground state.", "In our tests on five chlorides and bromides, the gap in r²SCAN with a U was up to 1.5 eV too narrow.", "r²SCAN+U+rVV10 can choose the wrong magnetic order, or give one to a crystal that really has none.", "With a U, an order of the d orbitals can distort a crystal far more than it really does."], "structure": {"cell": {"a": 7.064, "b": 13.672, "c": 13.722, "alpha": 60.25, "beta": 89.96, "gamma": 89.97}, "sites": [["K", "1a", 0, 0, 0], ["K", "1a", 0.0004, 0.3037, 0.3242], ["K", "1a", 0.0003, 0.6772, 0.6267], ["K", "1a", 0.4989, 0.9858, 0.6346], ["K", "1a", 0.5, 0.684, 0.3081], ["K", "1a", 0.501, 0.3086, 0.0072], ["Ti", "1a", 0.0822, 0.3268, 0.6508], ["Ti", "1a", 0.0937, 0.6591, 0.9834], ["Ti", "1a", 0.3128, 0.9935, 0.3166], ["Ti", "1a", 0.5852, 0.6593, 0.9826], ["Ti", "1a", 0.5922, 0.3272, 0.65], ["Ti", "1a", 0.8126, 0.9933, 0.3172], ["I", "1a", 0.0637, 0.1633, 0.1446], ["I", "1a", 0.0636, 0.8186, 0.3225], ["I", "1a", 0.0636, 0.9979, 0.4863], ["I", "1a", 0.3361, 0.5189, 0.5811], ["I", "1a", 0.3367, 0.2007, 0.8408], ["I", "1a", 0.3367, 0.2596, 0.5257], ["I", "1a", 0.3373, 0.5926, 0.8526], ["I", "1a", 0.3393, 0.8562, 0.9171], ["I", "1a", 0.3401, 0.5278, 0.1788], ["I", "1a", 0.5635, 0.8234, 0.489], ["I", "1a", 0.5636, 0.1682, 0.3112], ["I", "1a", 0.5641, 0.9889, 0.1473], ["I", "1a", 0.8362, 0.1294, 0.7183], ["I", "1a", 0.8359, 0.394, 0.7809], ["I", "1a", 0.8374, 0.4592, 0.4545], ["I", "1a", 0.8374, 0.4675, 0.0509], ["I", "1a", 0.8376, 0.7855, 0.7925], ["I", "1a", 0.8393, 0.7261, 0.1085]], "relaxed_in": "r²SCAN+U+rVV10 (U = 1.4 eV on Ti)", "starting_structure": "a calculated one from the Materials Project"}, "values": {"refractive_index_at_long_wavelengths": 1.96, "electronic_permittivity": 3.86, "refractive_index_at_589_nm": 2.04, "refractive_index_at_589_nm_by_polarisation": {"at 9° from c": 2.01, "nearly perpendicular to the ac plane": 2.02, "along a": 2.1}, "birefringence_at_long_wavelengths": 0.058, "birefringence_at_589_nm": 0.089, "abbe_number": null, "onset_of_direct_absorption_at_1_per_μm_eV": 2.7, "onset_above_band_gap_eV": 0.44, "onset_of_direct_absorption_at_10_per_μm_eV": 4.24, "direct_absorption_at_589_nm_per_μm": 0, "efficiency_of_an_ideal_solar_cell_0.5_μm_thick_by_direct_absorption_percent": 7.2}, "ground_state": {"method": "r²SCAN+U+rVV10", "program": "dft", "energy_above_hull_meV_per_atom": 26, "magnetic_order": "ferrimagnetic"}, "notes_on_the_results": {"notes": ["Every transition is moved up by 0.50 eV, which makes the least direct gap 2.26 eV, as in HSE06. That is also its band gap, to within 0.02 eV.", "The transition across r²SCAN+U+rVV10's least direct gap, at the zone-boundary point k = (0.5, 0.5, 0), is forbidden or nearly so: its Kane energy 2|p|²/m is under 0.01 eV. The first transition at that point whose mean Kane energy is 1 eV or more lies 2.01 eV higher.", "Direct absorption that is under 1 per μm, but can still matter in a thick piece, begins at the least direct gap of 2.26 eV.", "Some polarisation reaches 1 per μm at 2.58 eV, and at 3.70 eV all of them do, a spread of 1.11 eV. The first polarisation lies at 5° from a and the last at 20° from c, 76° apart. In between, the strongest absorption falls back to 0.77 per μm, at 2.65 eV.", "Up to 9 eV, the mean ε₂, smoothed by 0.1 eV, has peaks of 0.29 at 2.8 eV, 1.5 at 4.4 eV and 6.0 at 8.1 eV.", "The mean index rises by 0.0817 from 656 to 486 nm, for an Abbe number of 12.7, which doesn't count, since the crystal absorbs at or near those wavelengths.", "Sunlight (AM1.5G) offers 9.7 mA/cm² above the band gap of 2.25 eV, of which a film 500 nm thick on a mirror, with no reflection at its front, absorbs 4.1. With only the radiative loss of a perfect absorber with that gap, a film's efficiency would be 7.2%.", "The remaining notes are on the crystal's structure and ground state.", "The crystal's structure is within 0.1 Å of space group P2_1.", "The crystal's relaxation began in space group P6_3 with 30 atoms in the primitive cell, and didn't keep that symmetry."]}, "run_times": {"this_property": ["HSE06 single point with band energies (30 atoms, 8 k-points, bands at 2 k-points, spin-polarised): 4.0 min on 32 vCPUs (AMD EPYC).", "r²SCAN+U+rVV10 single point with independent-particle optics (30 atoms, 48 k-points, 440 bands, k·p interpolation between the k-points, spin-polarised): 8.1 min on 16 vCPUs (AMD EPYC).", "r²SCAN+U+rVV10 single point with independent-particle optics (30 atoms, 48 k-points, 1 k-point for the optics, 93 empty bands, spin-polarised): 15 min on 16 vCPUs (AMD EPYC).", "Together these used 8.2 vCPU-hours."]}}